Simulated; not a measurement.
{"formula": "K2CuAsCl6", "space_group": "C2", "property": "orbital make-up of the electronic states", "method": {"name": "r²SCAN+rVV10, with Löwdin's projections of the states", "program": "our DFT code", "known_error": "In our tests on 61 crystals, our DFT code and VASP agreed within 0.05 eV on a centre and 1 point on a share nine times in ten, but another choice of orbitals often changes a share by 10 to 60% of itself, and typically moves a centre by 0.1 eV, or by 0.3 for an early metal's d and 0.7 for a metal's p."}, "notes": ["Our DFT code projects the states on free atoms' orbitals, made orthogonal by Löwdin's method, and our own script averages over energy, so counts and shares are approximate.", "A shell's centre is the mean energy of the middle 80% of its filled states, over all its element's atoms, and its marks are the means around their 10% and 90% points. Its count includes its share of the bonds, so a formally empty shell has one too.", "Energies are from the valence-band top, and states are counted down to −12 eV, or −17 for K 3p, As 4s, As 4p and Cl 3p. A shell may have gaps between its marks, so its centre is a mean and needn't be a level. Weight in a distant band can pull a mark far out, and the centre too.", "The shares of the highest filled and the lowest empty state are means over any states that are degenerate with them. Those within 0.3 eV can differ, since a flatter band nearby can outweigh that state.", "The rest of the states lies in shells that aren't named, such as most elements' outer s, or in no orbital, as between the atoms. Most metals' empty p shells aren't projected on, so their neighbours' counts and shares take in part of that weight.", "The remaining notes are on the crystal's structure and ground state.", "r²SCAN binds monovalent Cu in halides too weakly against divalent Cu and the metal, by 0.3 to 0.5 eV for each Cu atom in our tests against measurement. So it makes the real CuCl, CuBr and CuI unstable, and halides with less Cu too stable.", "r²SCAN+rVV10 puts Cu's and Ag's filled d levels too high, so such a compound's gap is typically 1 to 2 eV too narrow, and can close."], "values": {"filled_shells": {"K 3p": {"electrons_per_atom": 6.0, "centre_eV": -13.79, "lower_mark_eV": -13.8, "upper_mark_eV": -13.7}, "Cu 3d": {"electrons_per_atom": 9.8, "centre_eV": -1.08, "lower_mark_eV": -3.4, "upper_mark_eV": -0.4}, "As 4s": {"electrons_per_atom": 1.6, "centre_eV": -9.72, "lower_mark_eV": -11.5, "upper_mark_eV": -2.2}, "As 4p": {"electrons_per_atom": 2.2, "centre_eV": null, "lower_mark_eV": null, "upper_mark_eV": -2.9}, "Cl 3p": {"electrons_per_atom": 5.5, "centre_eV": -3.84, "lower_mark_eV": -5.8, "upper_mark_eV": -2.4}}, "shares_within_0.3_eV_of_the_valence_band_top_percent": {"Cu 3d": 66, "Cl 3p": 27, "As 4s": 3, "As 4p": 2, "the rest": 3}, "shares_within_0.3_eV_of_the_conduction_band_bottom_percent": {"As 4p": 54, "Cl 3p": 20, "Cu 3d": 2, "the rest": 23}, "shares_of_the_highest_filled_state_percent": {"Cu 3d": 60, "Cl 3p": 32, "As 4s": 5, "the rest": 2}, "shares_of_the_lowest_empty_state_percent": {"As 4p": 55, "Cl 3p": 17, "Cu 3d": 3, "the rest": 25}}, "structure": {"cell": {"a": 11.571, "b": 7.213, "c": 7.515, "beta": 127.89}, "sites": [["K", "4c", 0.2463, 0, 0.7559], ["Cu", "2a", 0, 0.065, 0], ["As", "2b", 0, 0.4942, 0.5], ["Cl", "4c", 0.039, 0.7237, 0.3183], ["Cl", "4c", 0.0465, 0.2354, 0.299], ["Cl", "4c", 0.2322, 0.9606, 0.16]], "relaxed_in": "r²SCAN+rVV10", "starting_structure": "a calculated one from the Alexandria database"}, "ground_state": {"method": "r²SCAN+rVV10", "program": "our DFT code", "energy_above_hull_meV_per_atom": 23, "magnetic_order": "none"}, "notes_on_the_results": {"notes": ["Part of As 4p lies far down, among the s bands, which pull its lower mark down to −15.5 eV, and can pull its centre too, which comes out at −6.72 eV, so neither is given as a value.", "The highest energy at which K 3p holds most of the states is −13.68 eV, and the next band begins 2.10 eV above that.", "The remaining notes are on the crystal's structure and ground state.", "The crystal's relaxation began in space group P1 with 10 atoms in the primitive cell, and ended within 0.03 Å of the higher symmetry of space group C2."]}, "run_times": {"this_property": ["Our DFT code, r²SCAN+rVV10 single point with density of states (10 atoms, 5×5×5 k-mesh, 1,100-point k-mesh for the density of states): 1.9 min on 16 vCPUs (Intel Xeon)."]}}